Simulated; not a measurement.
{"formula": "Ca8Ag2In", "space_group": "Cm", "property": "relaxed structure and formation energy", "method": {"name": "r²SCAN", "program": "dft", "known_error": "On alloys and other crystals with few anions or none in our tests, it missed measured formation enthalpies by 0.05 eV per atom and volumes by 1.5% on average. Its competing phases and elements may have used any of our builds. Put on one zero, their energies agreed within 0.13 meV per atom in nine of ten, but about one magnetic run in fifty ended in another state."}, "notes": ["A learned potential took the relaxation's first steps, and DFT finished it. No distortion of lower symmetry was looked for, except any that an order of spins or orbitals brings, so the crystal may be unstable against one.", "The hull is built from a list of measured and predicted phases of these elements, in the same method. Most of those were relaxed by a learned potential and then loosely by DFT, which in a few left the potential's cell as it was.", "In our tests the cohesive energies of 22 transition metals missed by 0.4 eV per atom on average, and a compound carries its elements' errors in proportion.", "The states at the Fermi level are averaged over about 0.1 eV.", "A label such as Ca1 counts that element's sites, in the structure's order.", "The formation energy is relative to fcc Ca, fcc Ag and tetragonal In.", "Our list of phases has no other structure of this formula, so none was compared."], "values": {"formation_energy_eV_per_atom": -0.224, "energy_above_hull_meV_per_atom": 45, "cohesive_energy_eV_per_atom": 2.48, "band_gap_eV": 0.0, "states_at_fermi_level_per_eV_per_atom": 0.85, "unenhanced_sommerfeld_coefficient_mJ_per_K2_per_mol_of_atoms": 1.99, "density_g_per_cm3": 2.99, "volume_Å3_per_atom": 32.9, "magnetic_order": "none", "dimensions_of_bonding": 3, "is_polar": true, "nearest_neighbours_Å": {"Ca–Ag": 3.07, "Ca–In": 3.19}, "neighbours": {"Ca1": "3 Ag (1 at 3.09 and 2 at 3.25 Å) and 8 Ca at 3.63 to 4.13 Å", "Ca2": "2 Ag at 3.20 Å, 1 In at 3.24 Å and 10 Ca at 3.63 to 4.28 Å", "Ca3": "1 In at 3.19 Å, 2 Ag at 3.44 Å and 8 Ca at 3.58 to 3.90 Å", "Ca4": "3 Ag (1 at 3.18 and 2 at 3.36 Å), 1 In at 3.22 Å and 9 Ca at 3.65 to 4.15 Å", "Ca5": "3 Ag (1 at 3.37 and 2 at 3.44 Å) and 10 Ca at 3.67 to 4.15 Å", "Ca6": "1 Ag at 3.24 Å, 2 In at 3.43 Å and 10 Ca at 3.64 to 4.23 Å", "Ca7": "2 Ag at 3.16 and 3.25 Å, 2 In at 3.35 Å and 6 Ca at 3.58 to 3.70 Å", "Ca8": "1 Ag at 3.07 Å, 2 In at 3.44 Å and 8 Ca (2 at 3.66, 4 at 3.69 and 2 at 3.90 Å)", "Ag1": "8 Ca at 3.18 to 3.37 Å [cube]", "Ag2": "9 Ca at 3.07 to 3.44 Å", "In": "9 Ca at 3.19 to 3.44 Å"}, "lowest_mixture_of_other_formulas": [{"formula": "Ca3Ag", "space_group": "Pnma", "share_of_atoms": 0.545, "formation_energy_eV_per_atom": -0.178, "structure_is_by_analogy": true}, {"formula": "Ca8In3", "space_group": "P-1", "share_of_atoms": 0.333, "formation_energy_eV_per_atom": -0.423, "structure_is_from": "the Materials Project"}, {"formula": "Ca5Ag3", "space_group": "I4/mcm", "share_of_atoms": 0.121, "formation_energy_eV_per_atom": -0.257, "structure_is_from": "the Materials Project"}], "energy_above_that_mixture_meV_per_atom": 45}, "structure": {"cell": {"a": 19.027, "b": 5.329, "c": 7.467, "beta": 107.08}, "sites": [["Ca", "2a", 0, 0, 0], ["Ca", "2a", 0.0577, 0, 0.5784], ["Ca", "2a", 0.2336, 0, 0.0762], ["Ca", "2a", 0.3681, 0, 0.812], ["Ca", "2a", 0.4345, 0, 0.3306], ["Ca", "2a", 0.6252, 0, 0.2268], ["Ca", "2a", 0.6968, 0, 0.7416], ["Ca", "2a", 0.8235, 0, 0.4552], ["Ag", "2a", 0.5322, 0, 0.7872], ["Ag", "2a", 0.8469, 0, 0.0659], ["In", "2a", 0.2136, 0, 0.4851]], "relaxed_in": "r²SCAN", "before_relaxation": {"source": "a calculated one from the Alexandria database", "space_group": "Cm", "cell": {"a": 18.967, "b": 5.375, "c": 7.454, "beta": 107.39}, "sites": [["Ca", "2a", 0, 0, 0], ["Ca", "2a", 0.0548, 0, 0.5724], ["Ca", "2a", 0.2315, 0, 0.0699], ["Ca", "2a", 0.3671, 0, 0.8094], ["Ca", "2a", 0.4329, 0, 0.3253], ["Ca", "2a", 0.6239, 0, 0.2216], ["Ca", "2a", 0.6942, 0, 0.7364], ["Ca", "2a", 0.8232, 0, 0.4548], ["Ag", "2a", 0.5303, 0, 0.7811], ["Ag", "2a", 0.8452, 0, 0.0623], ["In", "2a", 0.2113, 0, 0.4809]]}}, "notes_on_the_results": {"notes": ["No lower state came from starting with parallel or opposed spins. The relaxation ended with a net 0.25 μB in its cell of 11 atoms, which counts as only a trace, so the final run had no spin."]}, "run_times": {"relaxation_and_ground_state": ["The learned potential PET-MAD, first guess at the structure, which DFT may not use (11 atoms): 13 s on 4 vCPUs (AMD EPYC).", "r²SCAN single point, 2 runs (11 atoms): 22 s (120 k-points, light settings) and 68 s (36 k-points, spin-polarised) on 4 vCPUs (AMD EPYC).", "r²SCAN single point, 12 runs (11 atoms): from 18 s (240 k-points) to 57 s (120 k-points, spin-polarised, light settings) on 16 vCPUs (AMD EPYC), summing to 6.5 min.", "r²SCAN relaxation, 2 runs (11 atoms, 135 k-points, spin-polarised, 4 steps): 86 s to 1.7 min each on 16 vCPUs (AMD EPYC).", "r²SCAN single point with band energies (11 atoms, 144 k-points, bands at 193 k-points): 37 s on 16 vCPUs (AMD EPYC).", "Together these used 2.8 vCPU-hours."]}}